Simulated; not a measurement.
{"formula": "PrFe4Sb12", "space_group": "Im-3", "property": "magnetic moments under pressure", "method": {"name": "r²SCAN, from cells of slightly less and more volume with the shape and atoms relaxed, at 0 K", "program": "our DFT code", "known_error": "In our tests of r²SCAN on three strongly magnetic metals, the net moment's fall with pressure was within 12% of the measured one in two of them, but three times too small in YFe₂, and in 29 crystals whose d ln m/d ln V was 1 or more, another meta-GGA found no magnetic order in half, and typically differed by a factor of two in the rest; none of those tests used our PAW files with 4f in the core."}, "notes": ["The values leave out spin–orbit coupling.", "The remaining notes are on the crystal's structure and ground state.", "Pr is calculated as trivalent, with its 4f electrons held in the core, so their moment and levels are left out. Its PAW file is pslibrary's, regenerated with an added f projector that was set by agreement with VASP.", "r²SCAN puts the magnetic metals Cr, Fe and Co too low in energy beside many of their compounds, so one that has been made can seem unstable, most of all where that element is among its competing phases.", "The ground state's values with spin–orbit coupling are our DFT code's without it, plus the changes that VASP finds in r²SCAN, since our DFT code can't add it with our PAW files that hold 4f electrons in the core.", "r²SCAN can give a metal moments that are too large, or that the real one lacks, and can choose the wrong order."], "values": {"log_moment_slope_with_log_volume": 5.33, "hydrostatic_bulk_modulus_GPa": 75.9}, "structure": {"cell": {"a": 9.18}, "sites": [["Pr", "2a", 0, 0, 0], ["Fe", "8c", 0.25, 0.25, 0.25], ["Sb", "24g", 0, 0.1608, 0.3358]], "relaxed_in": "r²SCAN", "starting_structure": "a calculated one from the Materials Project"}, "ground_state": {"method": "r²SCAN", "program": "our DFT code", "energy_above_hull_meV_per_atom": 60, "magnetic_order_without_4f_moments": "antiferromagnetic"}, "notes_on_the_results": {"notes": ["With 2% less and more volume (steps of 0.02 in ln V), and the shape and atoms relaxed, in the same magnetic order, the pressure changes by +1.62 and −1.42 GPa, which is a bulk modulus of 75.9 GPa.", "The integral of the spin density's size, which is 0.38 μB per atom, changes by −10.38% when squeezed and by +10.95% when stretched, so d ln m/d ln V is 5.33."]}, "run_times": {"this_property": ["Our DFT code, r²SCAN relaxation in a fixed cell, 3 runs (34 atoms, 128 k-points, spin-polarised): from 1.7 min (3 steps) to 2.4 min (2 steps) on 16 vCPUs (AMD EPYC), summing to 5.8 min."]}}